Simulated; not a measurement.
{"formula": "Ti10Si7", "space_group": "P-31m", "property": "surface energy and work function", "of": {"face": "(0 0 0 1)", "termination": "half a plane of Ti2Si, with 3 Si at 1.27 Å beneath it as cut"}, "method": {"name": "r²SCAN on a slab", "program": "dft", "known_error": "In our r²SCAN tests on four faces of Fe and Ni, work functions were 0.25 to 1.0 eV too low, and Fe's mean surface energy matched measurement; other magnets' are untested."}, "notes": ["The slab was started in the crystal's magnetic order, and no other was tried at the face.", "The surface stress is rough: in our test on one face of a metal, it went from 0.8 to 1.9 N/m with the mesh and the thickness.", "The cut leaves half of one plane on each side, and a face that ends in a whole plane can have very different values.", "The cut breaks 30.4 Ti–Si (2.43 to 2.81 Å) and 28.3 Ti–Ti (2.61 to 3.39 Å) bonds per nm², for the two new faces together.", "The slab is bare and stoichiometric. A learned potential (PET-OMat) chose its cut and starting positions, from which r²SCAN relaxed it. A reconstruction may have been missed, and no other thickness was tried."], "caution": "Some of these results are doubtful; see the notes after them.", "structure": {"cell": {"a": 7.553, "c": 5.218}, "sites": [["Ti", "2c", "1/3", "2/3", 0], ["Ti", "2d", "1/3", "2/3", 0.5], ["Ti", "6k", 0.2656, 0, 0.2624], ["Si", "1a", 0, 0, 0], ["Si", "6k", 0.3902, 0, 0.7559]], "relaxed_in": "r²SCAN", "starting_structure": "a guess, made by putting other elements into a known structure and scaling its cell", "slab": {"atoms": 68, "thickness_A": 10.4, "surface_cell": {"a": 7.55, "b": 13.08, "gamma": 90.0}}}, "values": {"surface_energy_J_per_m2": 1.9, "work_function_eV": 3.95, "tensile_surface_stress_averaged_over_directions_N_per_m": 2.8, "outer_atoms_move_out_from_slab_middle_A": {"Ti": -0.09, "Si": 0.38}}, "ground_state": {"method": "r²SCAN", "program": "dft", "energy_above_hull_meV_per_atom": 34, "magnetic_order": "antiferromagnetic"}, "notes_on_the_results": {"notes": ["Relaxing forms new Si–Si bonds of 2.36 Å.", "It moves Si atoms by up to 1.9 Å, so the values are of a face that has rearranged, and may no longer end as it was cut.", "Another cut of this face gives 1.98 J/m², as the mean of its two sides.", "The remaining notes are on the crystal's structure and ground state.", "Only some starts reach its moments, and DFT often gives such a metal moments that the real one lacks, so this one's may not be real."]}, "run_times": {"this_property": ["The learned potential PET-OMat, first guess at the structure, which DFT may not use (34 atoms): 6 s on 4 vCPUs (AMD EPYC).", "The learned potential PET-OMat, screening and relaxations of candidate slabs, 5 runs: from 9 s (at most 96 atoms) to 3.1 min (at most 160 atoms, 4 faces) on 16 vCPUs, summing to 8.4 min.", "r²SCAN relaxation in a fixed cell, 4 runs (spin-polarised, cell with vacuum, 5 steps): from 64 s (34 atoms, 25 k-points) to 8.4 min (102 atoms, 15 k-points) on 16 vCPUs (AMD EPYC), summing to 18 min.", "r²SCAN single point, 8 runs (spin-polarised): from 54 s (34 atoms, 64 k-points, cell with vacuum) to 8.3 min (68 atoms, 40 k-points, cell with vacuum) on 16 vCPUs (AMD EPYC), summing to 38 min.", "Together these used 17 vCPU-hours.", "These runs were for 4 cuts of its faces together."]}}